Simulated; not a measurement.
{"formula": "FeIr5", "space_group": "Cmmm", "property": "magnetocrystalline anisotropy and orbital moments", "method": {"name": "r²SCAN with spin–orbit coupling, in the projected form, by second variation, summed by tetrahedra", "program": "dft", "known_error": "On 20 ferromagnetic metals in our tests, given their measured structures and orders, it had the measured easy direction for 16 and the anisotropy constant within a factor of two for 10, but another order can reverse its sign. r²SCAN has no unique form for spins that can tilt. On 60 random magnets with small cells, in the DFT code but with smearing, older PAW data and coarser k-meshes, the spin–orbit part in its multicollinear form, which we trust less, differed from the projected form's by a median of 21%, and had the other sign for 6. In the projected form, second variation came within 10% of self-consistent runs for 56 of the 58 of those that had both."}, "notes": ["In the calculated order, spins are opposed in half of the Fe–Fe pairs at 3.81 Å and in all at 5.39 Å. The real crystal's pattern can be another.", "With so heavy an element, second variation can be a third off a self-consistent result.", "The anisotropy is for 0 K, and includes the dipolar energy. We haven't tested the orbital moments against measurements.", "An element's sites are numbered as they come in the structure.", "The remaining notes are on the crystal's structure and ground state.", "r²SCAN puts the magnetic metals Cr, Fe and Co too low in energy beside many of their compounds, so one that has been made can seem unstable, most of all where that element is among its competing phases.", "r²SCAN can give a metal moments that are too large, or that the real one lacks, and can choose the wrong order."], "structure": {"cell": {"a": 3.819, "b": 11.482, "c": 3.809}, "sites": [["Fe", "2a", 0, 0, 0], ["Ir", "2c", 0.5, 0, 0.5], ["Ir", "4i", 0, 0.3333, 0], ["Ir", "4j", 0, 0.1655, 0.5]], "relaxed_in": "r²SCAN", "starting_structure": "a calculated one from the Alexandria database"}, "values": {"anisotropy_constant_MJ_per_m3": 5.63, "anisotropy_energy_meV_per_magnetic_atom": 2.9, "easy_axis": "a", "hard_axis": "c", "direction_is_clear_of_the_k_point_error": true, "orbital_moments_μB": {"spins along a": {"Fe": 0.089, "Ir2": 0.04}, "spins along b": {"Fe": 0.091, "Ir2": 0.028}}}, "ground_state": {"method": "r²SCAN", "program": "dft", "energy_above_hull_meV_per_atom": 22, "magnetic_order": "antiferromagnetic"}, "notes_on_the_results": {"notes": ["Spin–orbit coupling is added to the collinear state by second variation. In r²SCAN the spin moments within atomic spheres are Fe ±3.20, Ir2 ±0.10 μB.", "The easiest direction is a. Spins along b cost 2.93 meV per magnetic atom more, and along c, the hardest, 3.64. The barrier between the first two is K = 5.63 MJ/m³, to within about 0.21 from the k-points and how they are summed.", "In meV per magnetic atom, the energy along b less that along a is made of +3.13 from spin–orbit coupling in second variation with smearing, −0.21 from removing the smearing and +0.01 from the dipolar fields between the atoms (without a sample's shape). Half the change in each element's spin–orbit energy is Fe +0.06, Ir +2.64. That splits what two elements cause together equally between them, and would add up to the first part if second order were exact.", "Orbital moments are means over a site's atoms, projected on orthogonalised (Löwdin) atomic orbitals, in second variation, and positive where parallel to the atom's spin.", "The dipolar part is summed over the spin density of the run without spin–orbit coupling. It leaves out each atom's field on itself, taking an atom to be all the points that lie nearest to it.", "In its projected form, r²SCAN sees the spin density only along the direction that is being tested, so a tilt of the spins away from that direction has no exchange field.", "The finest k-mesh has 8,100 points. The directions' energies are summed on it by tetrahedra, which have no smearing but converge more slowly with the k-mesh. The density, the spin and orbital moments and the elements' shares have a Gaussian smearing of 0.1 eV. The PAW data and the cutoff, of 627 eV, are the defaults of the DFT code."]}, "run_times": {"this_property": ["r²SCAN single point (12 atoms, 300 k-points, spin-polarised): 31 s on 8 vCPUs (Intel Xeon).", "NumPy and SciPy, dipolar sum over the spin density: 7 s on 8 vCPUs (Intel Xeon).", "r²SCAN single point with force-theorem magnetic anisotropy, continued from the converged state, 2 runs (12 atoms, 300 k-points, spin-polarised): 11 min (2,400-point k-mesh for the non-self-consistent bands) and 23 min (8,100-point k-mesh for the non-self-consistent bands) on 8 vCPUs (Intel Xeon).", "Together these used 4.6 vCPU-hours."]}}